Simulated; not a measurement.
{"what": "Modifying a surface, as before an etch: O replaced by 2 Br, on bare rutile TiO₂(110)", "coverage": "6 exchanges in the cell, which is 5.2 per nm², or 1 for each (1×1) cell of the unreconstructed face", "series": "The coverage changes, through 1, 2, 3, 4 and 6 in the cell.", "method": "Plane-wave PAW DFT in our DFT code, with a smooth cutoff centred on 570 eV, a Γ-centred 2×2 mesh, a dipole correction, and Gaussian smearing of 0.02 eV, extrapolated to zero. Slabs and gases were relaxed in r²SCAN+rVV10. RPBE, rev-vdW-DF2 and HSE06 are single points on the r²SCAN+rVV10 structures and lattice, and of those only rev-vdW-DF2 has dispersion. The cell keeps the untreated lattice, so a modified layer can be strained. Energies have no zero-point, thermal or spin–orbit terms, and none is a barrier. Each slab's energy had a search for lower electronic states, spin-polarised ones included (a lighter one in HSE06). Each gas is the lowest of a few shapes, in each functional's own lowest spin, which needn't be the measured ground state.", "starting_surface": "Ti₃₆H₁₂O₇₈, over 114.8 Å². The slab was cut from the bulk crystal, with 3 trilayers, of which the lowest is held. Its back has split water, which stands in for the crystal below. Binding on this face swings with the number of layers. On the bare slab, split water is bound about 0.1 eV (8%) more strongly than the mean for six and seven layers, and NH₃ within 2% of it. The slab's highest filled level lies in its lower half, about 0.3 eV inside the upper half's gap.", "search": "Basin hopping with short anneals, on the learned potentials PET-MAD-XS and PET-MAD-S (1.6), which have no spin, tried 18,791 structures, with the added atoms on the surface, in its bonds and beneath it. From the lowest, 200 more were tried on another learned potential. In at least one round the lowest there didn't count, as part of its layer had come off or stood too high. The lowest structures at a lower coverage (repeated at other sites) and with other added elements were also tried here, first on a learned potential. The structure shown was missed by this coverage's own search, and made from the lowest with another element in the added one's place. The surface's own atoms could move, but none was added or lost beyond the exchange, which fixes only the net composition. A structure didn't count if a molecule had come off, if two like added atoms had bonded, if one lay among the held atoms, or if it stood over 6 Å above the starting top. DFT calculated 21 of them and relaxed 5, with PET-MAD-S choosing the optimiser's steps. The lowest in this cell needn't be the real surface's form, nor one that it can reach.", "known_errors": "This surface's values haven't been checked against measurements. On elemental metals, r²SCAN+rVV10 overbound 14 measured adatoms by a mean 12% of their bonds (0.41 eV), and RPBE erred by 5%. Against nine measured enthalpies of reactions among main-group gases, the bare electronic energies were off by a mean 2% (0.16 eV) in r²SCAN+rVV10, 8% in RPBE, 5% in rev-vdW-DF2 and 2% in HSE06. Against four of tungsten's fluorides, which also lack spin–orbit coupling, r²SCAN+rVV10 overbound by a mean 7% (0.9 eV). Removal energies haven't been checked against measurements, and aren't etch rates. They can jump by several eV between coverages, with how well the hole heals. Of about 1,600 whose remaining atoms another calculation also reached, a fifth were over 10% lower with the rest in its lowest known form. RPBE's removal energies can be far below the others'. In one test each on Si, TiN and HfO₂, relaxing the slabs in RPBE at its own volume raised them by 1, 5 and 19% (up to 0.65 eV), which closed under a fifth of that difference. A second search, twice as hard and from another seed, ended over 0.05 eV a cell above or below the first in 3 of 78 plain overlayers, and in 33 of 76 rebuilt layers. Those 33 differed by a median 3% of the mean reaction energy (0.04 eV), and four by over 10%. On the same structures and one k-point, VASP differed from our DFT code by a mean 0.7% in both 173 reaction energies (0.01 eV) and 100 removal energies (0.03 eV). Lower structures can still have been missed. A rebuilt layer's shift of levels depends on the structure that its search ended in, which all the methods share. In 76 such layers a second search moved it by a mean 22% (0.24 eV) in r²SCAN+rVV10, and by up to 2 eV, with a change of sign. It moved 78 plain overlayers' shifts by a mean 4%, and seven of those by 0.05 to 0.5 eV.", "lowest_structure_in_r²SCAN+rVV10": "Back bonds broken in the cell, besides those of the atoms that were exchanged: 3. Added atoms that lie beneath a neighbour: 0. Atoms other than H, N, O, S and halogens that lie over 1.2 Å from the starting places that they best match: 3 Ti (up to 2.6 Å; 3 lifted by over 1.5 Å, and at most 2.2). New bonds among the surface's own atoms: 1 Ti–O.", "reaction_energies_eV (negative is downhill)": [{"reaction": "O(surface) + 2 HBr(g) → 2 Br(surface) + H₂O(g)", "mean_from_the_starting_surface": {"r²SCAN+rVV10": -0.56, "RPBE": 0.14, "rev-vdW-DF2": -0.46, "HSE06": -0.19}, "methods_on_its_sign": "they disagree, though the two with dispersion agree", "mean_from_4_to_6_in_the_cell": {"r²SCAN+rVV10": 0.09, "RPBE": 0.15, "rev-vdW-DF2": 0.05, "HSE06": 0.19}}, {"reaction": "O(surface) + Br₂(g) → 2 Br(surface) + 1/2 O₂(g)", "mean_from_the_starting_surface": {"r²SCAN+rVV10": 0.88, "RPBE": 1.55, "rev-vdW-DF2": 1.08, "HSE06": 1.34}, "methods_on_its_sign": "they agree"}], "taking_off_an_atom": {"about": "The energy to take one atom of the surface into the gas, alone or with ligands from within 5 Å. PET-MAD-S ranked up to 12 unlike atoms that have enough within that reach, mostly with only their own and the nearest others, and DFT relaxed what the easiest of those left behind. That had no further search, so each value is an upper bound on its reaction's energy in this cell. A lone atom was taken from a modified site. Bonds and moves are net changes, since a like atom can drop into the hole. Only these products were tried.", "from_this_surface": [{"leaves_as": "TiBr₄(g)", "its_unpaired_electrons_in_r²SCAN+rVV10": 0, "energy_eV": {"r²SCAN+rVV10": 2.33, "RPBE": -1.45, "rev-vdW-DF2": 1.85, "HSE06": 0.52}, "methods_on_the_sign": "they disagree, though the two with dispersion agree", "bonds_cut": {"Ti–O": 5, "Ti–Br": 5}, "net_bonds_gained_by_the_rest": {"Ti–Br": -3}, "its_ligands": "It had 1 of its 4 ligands, but by the net change it left 1 of those behind, and took 4 from other atoms.", "atoms_tried": 7, "largest_move_of_the_rest_Å": 2.89}]}, "the_modified_layer": {"about": "All in r²SCAN+rVV10, as means over each group. For the surface's own atoms, two numbers are the values before and after the modification. Bonds are judged by distance. A back bond joins two of the starting surface's atoms, other than H and terminal groups, and counts as broken once it's 25% longer or another atom has gone into it. ICOHP (more negative for a stronger covalent bond, and not a bond energy) and the bond order ICOBI come from our DFT code's own, still provisional projection, and compare only between bonds of the same elements. Bader's charges are left out where their basins are in doubt. Löwdin's depend on the projection, and show only trends.", "added_atoms": [{"atoms": "7 Br, bonded to 2 Ti", "height_over_those_Å": 1.41, "Bader_charge_e": -0.53, "Löwdin_charge_e": -0.22, "Br–Ti": {"length_Å": 2.589, "range_Å": [2.45, 2.74], "ICOHP_eV": -2.57, "ICOBI": 0.51}}, {"atoms": "4 Br, bonded to 1 Ti", "height_over_those_Å": 2.29, "Bader_charge_e": -0.47, "Löwdin_charge_e": -0.24, "Br–Ti": {"length_Å": 2.397, "range_Å": [2.37, 2.43], "ICOHP_eV": -4.13, "ICOBI": 1.02}}, {"atoms": "1 Br, bonded to 3 Ti", "height_over_those_Å": 1.23, "Bader_charge_e": -0.6, "Löwdin_charge_e": -0.33, "Br–Ti": {"length_Å": 2.82, "ICOHP_eV": -1.59, "ICOBI": 0.31}}], "lowest_and_highest_added_atom_over_the_starting_top_Å": [-2.09, 3.32], "mean_distance_to_the_nearest_like_added_atom_Å": {"Br": 3.33}, "the_surface's_atoms": [{"atoms": "10 Ti, bonded to 1 Br of the added atoms", "rise_Å": -0.07, "Bader_charge_e": [2.33, 2.29], "change_of_Löwdin_charge_e": -0.08, "back_bonds_an_atom": {"before": 5.5, "kept": 4.8, "lost_in_the_exchange": 0.7}, "kept_back_bonds": {"to": "O", "length_Å": [1.961, 1.931], "ICOHP_eV": [-4.24, -4.52], "ICOBI": [0.634, 0.678]}}, {"atoms": "1 lifted Ti, bonded to 3 Br of the added atoms", "rise_Å": 1.54, "Bader_charge_e": [2.33, 2.13], "change_of_Löwdin_charge_e": -0.25, "back_bonds_an_atom": {"before": 5.0, "kept": 2.0, "broken": 1.0, "lost_in_the_exchange": 2.0, "new": {"O": 1.0}}, "kept_back_bonds": {"to": "O", "length_Å": [1.942, 1.989], "ICOHP_eV": [-4.32, -3.68], "ICOBI": [0.657, 0.582]}}, {"atoms": "2 lifted Ti, bonded to 4 Br of the added atoms", "rise_Å": 2.18, "Bader_charge_e": [2.34, 2.06], "change_of_Löwdin_charge_e": -0.32, "back_bonds_an_atom": {"before": 6.0, "kept": 2.0, "broken": 1.0, "lost_in_the_exchange": 3.0}, "kept_back_bonds": {"to": "O", "length_Å": [1.92, 1.953], "ICOHP_eV": [-4.78, -4.64], "ICOBI": [0.727, 0.758]}}], "broken_back_bonds_in_the_cell": 3}, "levels_eV": {"about": "The edges are the highest filled and lowest empty levels on the mesh, from the vacuum over the top face. The whole slab's are often states of its untreated back, so the upper half's take only levels with a third or more of their weight above about the starting slab's middle, and can jump by 1 eV or more as a level crosses that share. They are a thin slab's, which may be surface states, and aren't the bulk's ionisation energy or electron affinity.", "edges": {"r²SCAN+rVV10": {"before": {"whole_slab": [-7.53, -5.29], "upper_half": [-7.93, -5.29]}, "after": {"whole_slab": [-7.5, -6.16], "upper_half": [-7.5, -5.95]}}, "HSE06": {"before": {"whole_slab": [-8.27, -4.87], "upper_half": [-8.65, -4.87]}, "after": {"whole_slab": [-7.95, -5.77], "upper_half": [-7.95, -5.55]}}}, "rise_of_the_vacuum_level_over_the_held_atoms'_potential": {"r²SCAN+rVV10": 0.93, "RPBE": 0.95, "rev-vdW-DF2": 0.77, "HSE06": 0.96}}, "other_structures": {"others_that_r²SCAN+rVV10_relaxed_to_within_0.01_to_0.2_eV_a_cell": 0, "some_with_other_sites_or_bonds (which needn't be the next lowest)": [{"r²SCAN+rVV10_energy_above_this_one_eV_a_cell": 0.52, "added_atoms": "6 Br bonded to 1 Ti; 6 Br bonded to 2 Ti. Broken bonds of the surface's own: 8."}]}, "structure": {"about": "Relaxed in r²SCAN+rVV10, in Cartesian Å, and without its 60 deepest atoms.", "cell": [[10.972, 0.0, 0.0], [3.312, 10.46, 0.0], [0.0, 0.0, 30.0]], "added": ["Br 4.58 8.18 15.40", "Br 11.33 5.08 15.40", "Br 5.69 2.24 14.55", "Br 11.91 8.72 13.65", "Br 9.08 6.75 13.43", "Br 0.36 0.36 13.43", "Br 2.91 6.03 13.31", "Br 7.58 9.70 12.81", "Br 8.97 2.68 12.81", "Br 2.87 2.87 12.80", "Br 5.93 5.11 12.80", "Br 3.06 5.81 9.99"], "others": ["Ti 3.71 8.39 13.20", "Ti 11.39 5.98 13.20", "O 5.14 8.04 12.24", "O 11.29 4.51 12.24", "Ti 5.42 2.60 12.18", "O 6.52 1.10 11.95", "O 11.29 6.92 11.27", "O 2.84 8.77 11.27", "O 9.96 8.93 10.86", "O 8.99 0.18 10.86", "O 11.51 1.96 10.86", "O 7.50 7.06 10.86", "Ti 11.98 8.63 10.85", "O 4.37 1.62 10.81", "O 6.67 3.31 10.81", "Ti 10.52 3.63 10.81", "Ti 6.21 8.51 10.81", "O 9.08 5.09 10.79", "O 5.25 10.32 10.79", "Ti 10.88 0.11 10.74", "Ti 9.46 7.10 10.74", "Ti 8.81 10.46 10.70", "Ti 7.88 1.74 10.70", "Ti 2.46 1.57 10.65", "Ti 7.30 5.11 10.65", "O 7.57 9.57 9.59", "O 9.10 2.66 9.59", "O 6.71 0.83 9.48", "O 5.30 7.88 9.43", "O 11.40 4.30 9.43", "O 11.97 8.64 8.97", "O 14.27 10.45 8.90", "O 9.55 6.99 8.90", "O 7.10 5.25 8.83", "O 2.39 1.80 8.83", "O 4.77 3.50 8.73", "Ti 9.07 2.64 7.60", "Ti 7.59 9.59 7.60", "Ti 5.24 7.82 7.59", "Ti 11.47 4.35 7.59", "Ti 2.90 6.04 7.58", "Ti 5.92 4.28 7.57", "Ti 10.76 7.80 7.57", "O 9.57 9.42 7.57", "Ti 13.14 9.55 7.57", "O 3.29 7.97 7.57", "Ti 3.67 2.64 7.57", "O 8.64 0.70 7.57", "O 11.92 6.25 7.57", "O 7.15 2.75 7.55", "O 4.76 1.00 7.55", "O 5.69 9.76 7.54", "O 9.49 4.50 7.54", "O 7.21 7.70 7.52", "O 10.99 2.43 7.51", "Ti 6.73 0.81 7.51", "O 4.83 5.95 7.46", "O 2.41 4.18 7.46", "Ti 1.23 0.90 7.45", "Ti 8.32 6.09 7.44"]}, "beyond_DFT": {"method": "The RPA is exact exchange and the random-phase approximation's correlation on PBEsol's orbitals, in our DFT code, as single points without spin on the r²SCAN+rVV10 structures, and rSE adds renormalised single excitations. The slabs have one shifted k-point, or 2×2 where that needed a large correction, and 10 Å or more of vacuum, and the response a cutoff of 200 eV, with our DFT code's own corrections for the mesh and that cutoff. A 2×2 mesh moved three such energies by at most 2%, and six with large corrections by 1 to 22% (about 0.02 eV at most). 400 eV moved three on Si(100) by about 1%. These values haven't been checked against measurements.", "k_mesh": "1×1", "reaction": "O(surface) + 2 HBr(g) → 2 Br(surface) + H₂O(g)", "mean_from_the_starting_surface_eV": {"RPA": -0.45, "RPA+rSE": -0.75}, "doubts": ["rSE may overbind on a metal with an empty d shell: against 13 measured adsorptions on TiO₂ it did so by a mean 29% (0.23 eV), where the plain RPA erred by 8%."]}, "run_times": ["r²SCAN+rVV10 relaxation of the starting surface in our DFT code, with other functionals' single points (126 atoms): 2,396 s on 16 vCPUs (Intel Xeon).", "r²SCAN+rVV10 relaxations of a gas in our DFT code, with other functionals' single points, 5 runs (2 to 5 atoms): 143 to 800 s each on 8 vCPUs (AMD EPYC).", "relaxations with the treatment undone, on the learned potential PET-MAD-S (1.6): 168 s on 16 vCPUs (Intel Xeon).", "HSE06 single points in our DFT code, from r²SCAN+rVV10's states (126 atoms): 1,237 s on 32 vCPUs (Intel Xeon).", "basin hopping on the learned potentials PET-MAD-XS and PET-MAD-S (1.6), 2 runs (132 atoms): 3,425 to 4,147 s each on 16 vCPUs (AMD EPYC, Intel Xeon).", "random changes to structures, with no calculation: 10 s on 4 vCPUs (AMD EPYC).", "relaxations with a learned potential, and not DFT, 4 runs (132 atoms): 1 to 35 s each on one shared H100.", "r²SCAN+rVV10 relaxations of a coverage's candidates in our DFT code, with other functionals' single points, 2 runs (132 atoms): 948 to 3,892 s each on 16 vCPUs (AMD EPYC, Intel Xeon).", "r²SCAN+rVV10 relaxations of the surfaces that products leave behind, in our DFT code, with other functionals' single points (127 atoms): 1,461 s on 16 vCPUs (AMD EPYC).", "HSE06 single points in our DFT code, from r²SCAN+rVV10's states (132 atoms): 109 s on one H100.", "the RPA on PBEsol's orbitals, in our DFT code, 3 runs (3 to 132 atoms): 14 to 62 s each on one H100.", "the RPA on PBEsol's orbitals, in our DFT code (2 atoms): 13 s on one H200."]}